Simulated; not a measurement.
{"formula": "BaGa2GeS6", "space_group": "P1", "property": "lattice thermal conductivity", "of": {"temperature_K": 600}, "method": {"name": "the phonons' Boltzmann equation with three-phonon, four-phonon and isotope scattering, and wave-like tunnelling between branches, on forces from r²SCAN", "program": "The DFT code, phono3py 4.13 and FourPhonon 1.3, with our own scripts for the force constants", "known_error": "In our test of r²SCAN near 300 K on 7 crystals with such strongly damped phonons, it was typically a factor of 1.4 from the measured value, and mostly too low."}, "notes": ["The crystal is taken as perfectly ordered, and any mixing of its elements on one kind of site, as in a solid solution, would usually lower the conductivity, and greatly if their masses differ widely.", "The conductivity is a mean over directions, for the perfect lattice as it is at 0 K, whether or not that survives to this temperature.", "The force constants were fitted to the forces in 296 randomly displaced supercells, with Born charges found by perturbation theory with r²SCAN.", "The strongest bonds set the cubic forces' share, which says little of a loosely held atom.", "The carriers' medians are weighted by the heat that each mode carries, and that of the free path needn't be the product of the other two. These medians follow whichever modes still carry the heat, so more scattering can raise them.", "Branches are counted from the lowest at each wavevector.", "The phonons' mesh has 1,089 wavevectors, and a listed mode's share of the heat is that of all its equivalent wavevectors together. The modes nearest Γ also stand for the longer waves that the mesh misses, so their shares, and those of the lowest frequencies, depend on the mesh. The four-phonon rates are sampled at random, so the lifetime and share of a mode that is scattered mostly that way can be far off.", "Tunnelling between branches is in the conductivity, and is left out of the shares of the heat and of the medians.", "Wavevectors q are in the reciprocal axes of the conventional cell.", "The remaining notes are on the crystal's structure and ground state.", "The gap in r²SCAN is typically 20 to 30% too narrow, by our tests."], "caution": "Some of these results are doubtful; see the notes after them.", "values": {"conductivity_W_per_m_K": 0.55, "conductivity_by_axis_W_per_m_K": {"a": 0.54, "b": 0.56, "c": 0.53}, "principal_conductivities_W_per_m_K": [0.52, 0.52, 0.63], "isotopically_pure_conductivity_W_per_m_K": 0.56, "conductivity_in_100_nm_grains_W_per_m_K": 0.51, "conductivity_by_axis_within_one_100_nm_grain_W_per_m_K": {"a": 0.5, "b": 0.52, "c": 0.49}, "frequency_below_which_heat_is_carried_in_100_nm_grains_cm-1": {"50%": 36, "90%": 171}, "percent_of_heat_by_the_lowest_three_branches_in_100_nm_grains": 66, "lattice_thermal_diffusivity_mm2_per_s": 0.33, "isochoric_heat_capacity_MJ_per_m3_K": 1.7, "heat_carriers": {"median_free_path_nm": 7.5, "median_speed_km_per_s": 1.9, "median_lifetime_ps": 3.2, "percent_of_heat_capacity_that_carries_half_the_heat": 0.55}, "frequency_below_which_heat_is_carried_cm-1": {"50%": 32, "90%": 159}, "percent_of_heat_by_frequency_cm-1": {"0 to 50": 69, "50 to 100": 14, "100 to 150": 7, "150 to 200": 4, "200 to 250": 0, "250 to 300": 0, "300 to 350": 2, "over 350": 4}, "percent_of_heat_by_branch": {"1": 25, "2": 22, "3": 22, "4": 4, "5": 4, "6": 2, "7 to 30": 20}, "modes_that_carry_the_most_heat": [{"branch": 3, "at": "q = (0, 1/11, 0)", "equivalent_wavevectors": 2, "frequency_cm-1": 22, "speed_km_per_s": 4.2, "lifetime_ps": 10, "percent_of_heat": 2.8}, {"branch": 3, "at": "q = (1/11, 0, 0)", "equivalent_wavevectors": 2, "frequency_cm-1": 22, "speed_km_per_s": 4.2, "lifetime_ps": 8.5, "percent_of_heat": 2.3}, {"branch": 3, "at": "q = (0, 0, 1/9)", "equivalent_wavevectors": 2, "frequency_cm-1": 26, "speed_km_per_s": 4.0, "lifetime_ps": 7.4, "percent_of_heat": 2.2}, {"branch": 3, "at": "q = (1/11, 0, −1/9)", "equivalent_wavevectors": 2, "frequency_cm-1": 25, "speed_km_per_s": 3.5, "lifetime_ps": 8.0, "percent_of_heat": 1.7}, {"branch": 3, "at": "q = (0, 1/11, −1/9)", "equivalent_wavevectors": 2, "frequency_cm-1": 30, "speed_km_per_s": 4.0, "lifetime_ps": 6.2, "percent_of_heat": 1.6}, {"branch": 2, "at": "q = (0, 1/11, −1/9)", "equivalent_wavevectors": 2, "frequency_cm-1": 17, "speed_km_per_s": 2.7, "lifetime_ps": 13, "percent_of_heat": 1.5}, {"branch": 2, "at": "q = (1/11, −1/11, 0)", "equivalent_wavevectors": 2, "frequency_cm-1": 16, "speed_km_per_s": 2.7, "lifetime_ps": 12, "percent_of_heat": 1.4}, {"branch": 2, "at": "q = (1/11, 0, −1/9)", "equivalent_wavevectors": 2, "frequency_cm-1": 19, "speed_km_per_s": 2.8, "lifetime_ps": 10, "percent_of_heat": 1.4}], "heat_capacity_weighted_anharmonic_linewidth_percent_of_frequency": 5.8, "cubic_forces_at_classical_thermal_displacements_percent_of_harmonic": 24, "four_phonon_percent_of_heat_carrying_phonons_scattering": 25, "tunnelling_percent_of_conductivity": 36}, "structure": {"cell": {"a": 6.245, "b": 6.287, "c": 6.389, "alpha": 99.55, "beta": 102.36, "gamma": 99.21}, "sites": [["Ba", "1a", 0, 0, 0], ["Ga", "1a", 0.2026, 0.4759, 0.5876], ["Ga", "1a", 0.4652, 0.6126, 0.174], ["Ge", "1a", 0.6181, 0.1887, 0.4479], ["S", "1a", 0.1296, 0.5603, 0.2535], ["S", "1a", 0.2946, 0.1356, 0.5388], ["S", "1a", 0.4277, 0.7439, 0.8619], ["S", "1a", 0.5659, 0.2763, 0.1216], ["S", "1a", 0.748, 0.8777, 0.4159], ["S", "1a", 0.8837, 0.4138, 0.7164]], "relaxed_in": "r²SCAN", "starting_structure": "a calculated one from the Materials Project"}, "ground_state": {"method": "r²SCAN", "program": "dft", "energy_above_hull_meV_per_atom": 0, "magnetic_order": "none"}, "notes_on_the_results": {"notes": ["The direction of the lowest principal value lies 38° from c.", "The conductivity would be 25% higher without four-phonon scattering, and unchanged in the relaxation-time approximation.", "Our own correction for the longest sound waves, which phono3py's mesh samples poorly, gives 9% of the conductivity.", "The grains' walls are taken to scatter every phonon. The conductivity in grains includes 0.20 W/(m K) of tunnelling, which was calculated again with the walls' scattering added to the modes' widths. The values by axis within one grain include tunnelling.", "Tunnelling isn't calculated again for the mean values without four-phonon scattering and with one isotope of each element, but is held at 0.20 W/(m K).", "By the fitted force constants, the lowest optical mode at Γ is 53 cm⁻¹, moving the atoms mostly along b, with 74% of its kinetic energy on Ba and 11% on S; and the lowest mode of the waves that double the cell, at q = (0, 0, 1/2), is 31 cm⁻¹, moving the atoms mostly along a, with 50% of its kinetic energy on Ba, 24% on S, 16% on Ga and 11% on Ge. Under 40 cm⁻¹ the fit can be off by tens of cm⁻¹, and can hide a weak instability. A mode can be low because its atoms are heavy, so these shares needn't show which atom is held most loosely.", "At 600 K its phonons are strongly damped. Heat then also shifts their frequencies, which is left out, and can change the value by a third or more.", "A separate calculation of its harmonic spectrum, by frozen waves, found no imaginary mode at its own wavevectors."]}, "run_times": {"this_property": ["Drawing of randomly displaced supercells: 2 s on 4 vCPUs (Intel Xeon).", "r²SCAN single point, 182 runs: from 6 s (40 atoms, 2×2×2 k-mesh) to 17 s (50 atoms, 12 k-points) on 16 vCPUs, summing to 29 min.", "r²SCAN single point, 118 runs: from 13 s (30 atoms, 2×2×2 k-mesh) to 34 s (30 atoms, 12 k-points) on 4 vCPUs, summing to 41 min.", "r²SCAN DFPT permittivity and Born charges with their ground state (10 atoms, 48 k-points, further k-points of its own for the field's response): 15 s on 16 vCPUs (AMD EPYC).", "phono3py and FourPhonon, phonon Boltzmann transport with three-phonon scattering and randomly sampled four-phonon processes, after a fit of force constants to given forces (10 atoms, 1,089 three-phonon q-points): 20 min on 16 vCPUs (AMD EPYC).", "Together these used 16 vCPU-hours."]}}